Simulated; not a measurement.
{"formula": "Mg5Rh6Ge", "space_group": "Immm", "property": "optical response and colour of a metal", "method": {"name": "r²SCAN", "program": "dft", "known_error": "In our tests on 21 metals, its reflectance near 633 nm missed the measured one by 4 percentage points in the median, but by 19 to 28 in copper, TiN and AuAl₂, and in an earlier test by 38 in VN."}, "notes": ["The spectrum is that of independent particles, without local fields or spin–orbit coupling. The free electrons' damping isn't calculated, but taken as 0.1 eV. The transitions between bands are smeared by 0.1 eV, and their lifetimes, which would smooth peaks and dips, are left out.", "A reflectance is a flat surface's at normal incidence, and the colour is that of its mirror reflection in daylight. They and ε are means over polarisations. The film is free-standing and has that mean ε, and the sunlight is AM1.5G. The sphere is far smaller than the wavelength, and a value for a range is a mean over photon energy.", "The lowest plasmon is taken as the first energy at which ε₁ rises through zero with an ε₂ under 2, or under 5 if that zero is sharp. The strongest peak of energy loss can lie far higher. Over 8 eV ε₁ often grazes zero, so the plasmon can be many eV wide, and another zero could have counted. Its energy hasn't been tested against measurement."], "values": {"unscreened_plasma_energy_of_free_electrons_eV": 5.33, "least_unscreened_plasma_energy_over_polarisations_eV": 5.23, "polarisation_of_plasmon_and_onset": "none, as they are those of the mean ε", "lowest_plasmon_eV": 17.47, "interband_onset_eV": null, "reflectance_percent": {"450 nm": 50, "550 nm": 51, "633 nm": 57, "650 nm": 56}, "permittivity_at_633_nm": {"ε1": -4.8, "ε2": 16}, "interband_ε2": {"0.5 eV": 61, "0.75 eV": 34, "1 eV": 20, "1.25 eV": 13, "1.5 eV": 13, "2 eV": 15, "3 eV": 10, "5 eV": 6.7}, "plasmonic_quality_−ε1/ε2_at_633_nm": 0.3, "colour_CIELAB": {"L*": 78, "a*": 4, "b*": 3, "C*": 5}, "sunlight_absorbed_by_an_opaque_piece_percent": 37, "daylight_through_a_10_nm_film_percent": 32, "width_of_hyperbolic_range_eV": 0.0, "absorption_of_a_small_sphere_in_water_um2_per_um3": {"400 to 700 nm": 21, "700 to 1350 nm": 7.1}, "mean_interband_ε2_from_800_to_2500_nm": 24}, "structure": {"cell": {"a": 4.336, "b": 6.152, "c": 12.989}, "sites": [["Mg", "2a", 0, 0, 0], ["Mg", "4i", 0, 0, 0.3261], ["Mg", "4j", 0.5, 0, 0.1649], ["Rh", "4h", 0, 0.2333, 0.5], ["Rh", "8l", 0, 0.2586, 0.1608], ["Ge", "2d", 0.5, 0, 0.5]], "relaxed_in": "r²SCAN", "starting_structure": "a calculated one from the Alexandria database"}, "ground_state": {"method": "r²SCAN", "program": "dft", "energy_above_hull_meV_per_atom": 0, "magnetic_order": "none"}, "notes_on_the_results": {"notes": ["The free electrons' plasma energy is 5.33 eV (5.4 along a, 5.3 along b and 5.2 along c). The mean ε₁ first rises through zero at 4.20 eV, but with an ε₂ of 5.4 that is too damped to count as a plasmon. The lowest zero that is sharp, or has little loss, is the plasmon at 17.47 eV.", "Up to 8 eV, the mean ε₂ of the transitions between bands has local peaks of 16 at 1.9 eV and 7.0 at 5.3 eV. It is already over 1 at 0.3 eV, the lowest energy that is looked at, so no onset is given. A clear window, in which it stays under 1 just above the plasmon, is looked for only where the plasmon lies under 5 eV.", "At 633 nm, depending on the polarisation, it reflects 57% along a, 56% along b and 59% along c, a contrast of 3 points.", "Between 0.5 and 5 eV, a small sphere of it in water absorbs with its most prominent peak at 3.85 eV, where its cross-section for each volume is 62 μm² per μm³ and ε is −1.2 + 5.5i. The sphere's plasmon needs ε₁ near −3.5 and a small ε₂.", "From 5.23 eV to 5.46 eV, ε₁ is negative for one polarisation and positive for another, and that is the widest of several such stretches. But to count as hyperbolic it has to be larger in size than ε₂ in both, and no such range is 0.05 eV wide. Within that stretch it comes nearest at 5.35 eV, where ε is −0.64 + 6.8i along a, 0.74 + 7.3i along b and −0.08 + 6.9i along c."]}, "run_times": {"this_property": ["r²SCAN single point with independent-particle optics (12 atoms, 360 k-points, 180-point k-mesh for the optics, 169 bands, k·p interpolation between the k-points): 2.9 min on 4 vCPUs (AMD EPYC)."]}}